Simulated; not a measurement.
{"subject": "A step of wet etching: the Si–O bond of Si(CH₃)(OH)₂–OSiH₃, attacked in water by OH⁻, with 3 further water molecules", "context": "The cluster is a free molecule that stands for one site of a low-k organosilicate, with no lattice to hold it. The etchant is met in TMAH, KOH and ammonia baths. Clusters and etchants are crossed systematically, so this needn't be a workable etch, and one step's rate isn't a film's etch rate.", "cluster_smiles": "C[Si:1](O)(O)[O:2][SiH3]", "etchant_smiles": "[OH-:3]", "numbered_atoms": "1 is the centre, 2 leaves it, and 3 or an atom like it attacks. Protons on N, O, S and halogens are free to move, so the names are of the starting forms.", "total_charge": -1, "method": {"search": "A learned potential (OrbMol-v2), with a correction for the solvent that we fitted to DFT, searched at random for the complexes, intermediates and saddles, with protons passing directly or by way of the other molecules. It kept only paths on which the named etchant breaks the named bond, though a water may bind the centre too, and which leave the cluster's other bonds whole. So an attack by another of the molecules, on another bond or on a capping group may be faster. Most of that search ran on a quicker network that we taught to copy the potential, which then refined the lowest. All structures are closed shells, so no path by way of radicals, or of the solid's own electrons and holes, was searched.", "structures_and_vibrations": "B3LYP-D4 in PySCF, in a C-PCM continuum of water with SMD's radii (but at least 2 Å for metals), then converged the lowest candidates, followed each saddle downhill to both its ends by relaxations in short steps, and gave the vibrations, by differences of its forces. Its basis is def2-SVP on H to F, and def2-TZVP on heavier atoms without the main groups' f functions, with diffuse functions on N, chalcogens and halogens. Every structure, vibration and energy here is from DFT or beyond. ", "energies": "Final energies are single points by PySCF, in the def2-TZVPD basis with density fitting, in SMD's continuum of water at 25 °C, with SMD18's radii for Br and I and at least 2 Å for each metal. Elements past Kr have def2's scalar-relativistic core potentials, and there is no other relativity, no spin–orbit coupling and no counterpoise correction. The second continuum is C-PCM, with 1.2 times the van der Waals radii (1.32 Å for H, and at least 2.4 Å for metals) and no surface tensions. The values in a vacuum are on the same structures. There most ions with two or more negative charges don't bind their last electrons, which only the basis holds in. CCSD(T) is a composite estimate of its basis limit in a vacuum, with ωB97M-V's solvation energy added: Hartree–Fock in quadruple zeta, MP2's correlation extrapolated from triple and quadruple zeta (both by PySCF), and Psi4's DLPNO-CCSD(T) less its local MP2 in triple zeta, with its normal cut-offs, but for a tight one on pairs and looser ones on triples. The bases are jun-cc-pV(n+d)Z for H, B to F and Al to Cl, cc-pwCVnZ for the d block, and aug-cc-pwCVnZ less its highest diffuse shell for the heavier p block, with core potentials from Cu on. The d block's outer cores and the heavier p block's d shells are correlated, and other cores are frozen. On 14 small reactions of ours, the local approximation was 0.014 eV (0.6% of their mean size) from canonical CCSD(T) on average, and at most 0.04 eV (3%), and bound every complex a little too weakly.", "charges_and_bond_orders": "Charges, Wiberg's bond orders (both in intrinsic atomic orbitals) and frontier levels are ωB97M-V's in SMD. Atoms are numbered by their lines in that point's own structure, and angles are in degrees.", "free_energies": "A free energy adds to each method's energy the zero-point and thermal terms of a rigid rotor and harmonic oscillator, with Grimme's free-rotor entropy for soft modes, at 1 mol/L. Each state is the lowest arrangement that was found for it, with no symmetry number or entropy of conformers, so values are for one bond. Changes of conformer and of hydrogen bonds, the moves of protons away from an intermediate's centre or within the reactants' and products' complexes, and a metal's uptake of water are all taken to be fast.", "barriers_and_rates": "The barrier is the largest rise in free energy along the path, from the separate reactants, their complex, or any intermediate that is reached before that rise's top. B3LYP-D4, with estimated thermal terms, judges which minima off the path are so reached. But where such a minimum seemed deep enough to raise the barrier, and its way in lay within about 30 kJ/mol of that top, ωB97M-V at 25 °C settles it for all methods. Every method's barrier is along the path that is lowest by ωB97M-V, which needn't be its own lowest. Rates are Eyring's, with no tunnelling or recrossing. The continuum is that of pure water at 25 °C at every temperature, which is a rough stand-in for a hot or concentrated bath, and its own entropy is counted in the energy. Bringing molecules together costs a gas's entropy here, so a barrier from the separate reactants probably grows too fast with temperature, by roughly 15 kJ/mol in 100 K, and these rates give no reliable activation energy."}, "known_errors": "These calculations missed their check against measurements, in every method. On 31 measured rates of molecules in water, ωB97M-V's barriers are 13 kJ/mol (17%) off on average, which is over a hundredfold in rate. It orders 49 of 53 clearly different pairs of molecules' rates rightly, but its differences are about as far off as the measured ones are large. Against 19 etch rates of Si, Ge and their compounds, each taken as one site's barrier, it's 27 kJ/mol (30%) off, and orders only 16 of 21 clear pairs rightly, so it doesn't predict selectivities. Its 22 activation energies are 30 kJ/mol (51%) too low on average. No molecule tested an oxidation, fluoride's attack on Si, or any bond of Si or Ge but Si–O, and nothing tested HfO₂, ZrO₂, a low-k film or any III–V compound but AlN. For Si–O bonds, ωB97M-V's barriers are 13 kJ/mol (19%) too high on average for four methylsiloxanes with H₃O⁺ and OH⁻, but 30 (30%) too low against six etch rates of silica. Water's own path also runs in such a bath, so a barrier above water's doesn't mean that this etchant slows the step. In our own tests, three new searches in place of the one, with an earlier and less thorough way of following them up, moved 102 barriers by 4 kJ/mol (6%) on average, 13 of them by over 10, and by at most 26. Converging and vibrating the structures again in a triple-zeta basis on every atom moved 21 smaller cases' barriers by 1.2 kJ/mol (1.4%) on average, and by at most 4. The forces leave out the grid's response. Adding it, on a finer grid, moved 34 structures' free energies by 0.3 kJ/mol on average (0.4% of a typical barrier), and by at most 3.", "separate_reactants": {"about": "The zero of every level is the cluster alone at 1 mol/L, and the etchant together with its waters at 1 mol/L, each in the continuum.", "cluster": {"centre": "Si2", "centre's_charge": 1.86, "centre's_neighbours": [{"atoms": "Si2–O5", "group": "O(Si), which leaves", "length_ang": 1.635, "bond_order": 0.72, "charge": -1.02, "hydrogen_bonds_accepted": 0}, {"atoms": "Si2–C1", "group": "CH₃", "length_ang": 1.839, "bond_order": 0.8, "charge": -0.94, "angle_from_the_leaving_atom": 112}, {"atoms": "Si2–O3", "group": "OH", "length_ang": 1.648, "bond_order": 0.75, "charge": -0.91, "hydrogen_bonds_accepted": 0, "angle_from_the_leaving_atom": 110}, {"atoms": "Si2–O4", "group": "OH", "length_ang": 1.653, "bond_order": 0.74, "charge": -0.92, "hydrogen_bonds_accepted": 0, "angle_from_the_leaving_atom": 104}], "highest_filled_eV": -10.98, "lowest_empty_eV": 0.73}, "etchant_with_its_waters": {"molecules": "OH⁻ + 3 H₂O", "highest_filled_eV": -9.85}}, "mechanism": "associative: the centre takes a new group, and the bond breaks afterwards", "lowest_path_found": [{"point": "the reactants' complex", "molecules": "Si₂CH₇O₃⁻ + 4 H₂O", "free_energy_at_25_C_kJ_per_mol": {"ωB97M-V": -13.5, "PBE0-D3(BJ)": -15.6, "r²SCAN-D4": -17.3, "LC-ωPBE-D3(BJ)": -11.3, "CCSD(T)": -13.7, "ωB97M-V in C-PCM": -13.8}, "energy_without_thermal_terms_by_ωB97M-V_kJ_per_mol": -79.6, "centre": "Si2", "centre's_charge": 1.78, "centre's_neighbours": [{"atoms": "Si2–O5", "group": "O(Si), which leaves", "length_ang": 1.673, "bond_order": 0.66, "charge": -1.02, "hydrogen_bonds_accepted": 0}, {"atoms": "Si2–C1", "group": "CH₃", "length_ang": 1.854, "bond_order": 0.78, "charge": -0.93, "angle_from_the_leaving_atom": 107}, {"atoms": "Si2–O3", "group": "O", "length_ang": 1.604, "bond_order": 0.9, "charge": -1.03, "hydrogen_bonds_accepted": 3, "angle_from_the_leaving_atom": 109}, {"atoms": "Si2–O4", "group": "OH", "length_ang": 1.663, "bond_order": 0.73, "charge": -0.95, "hydrogen_bonds_accepted": 0, "angle_from_the_leaving_atom": 106}]}, {"point": "saddle 1", "what": "Between the two ends of its descents, Si2–O7 forms.", "unstable_mode_per_cm": "172i", "that_mode_mostly_changes": ["Si2–O7"], "free_energy_at_25_C_kJ_per_mol": {"ωB97M-V": 49.0, "PBE0-D3(BJ)": 54.3, "r²SCAN-D4": 45.8, "LC-ωPBE-D3(BJ)": 57.7, "CCSD(T)": 52.9, "ωB97M-V in C-PCM": 43.3}, "energy_without_thermal_terms_by_ωB97M-V_kJ_per_mol": -27.6, "centre": "Si2", "centre's_charge": 1.78, "centre's_neighbours": [{"atoms": "Si2–O5", "group": "O(Si), which leaves", "length_ang": 1.698, "bond_order": 0.62, "charge": -1.03, "hydrogen_bonds_accepted": 0}, {"atoms": "Si2–C1", "group": "CH₃", "length_ang": 1.863, "bond_order": 0.79, "charge": -0.92, "angle_from_the_leaving_atom": 102}, {"atoms": "Si2–O3", "group": "OH", "length_ang": 1.67, "bond_order": 0.73, "charge": -0.92, "hydrogen_bonds_accepted": 0, "angle_from_the_leaving_atom": 95}, {"atoms": "Si2–O4", "group": "OH", "length_ang": 1.67, "bond_order": 0.71, "charge": -0.9, "hydrogen_bonds_accepted": 1, "angle_from_the_leaving_atom": 97}, {"atoms": "Si2–O7", "group": "OH", "length_ang": 2.329, "bond_order": 0.23, "charge": -0.9, "hydrogen_bonds_accepted": 2, "angle_from_the_leaving_atom": 174}]}, {"point": "intermediate 1", "what": "an adduct", "molecules": "Si₂CH₉O₄⁻ + 3 H₂O", "free_energy_at_25_C_kJ_per_mol": {"ωB97M-V": 26.4, "PBE0-D3(BJ)": 33.6, "r²SCAN-D4": 27.2, "LC-ωPBE-D3(BJ)": 35.1, "CCSD(T)": 27.4, "ωB97M-V in C-PCM": 23.4}, "energy_without_thermal_terms_by_ωB97M-V_kJ_per_mol": -58.3, "centre": "Si2", "centre's_charge": 1.76, "centre's_neighbours": [{"atoms": "Si2–O5", "group": "O(Si), which leaves", "length_ang": 1.799, "bond_order": 0.51, "charge": -1.05, "hydrogen_bonds_accepted": 0}, {"atoms": "Si2–C1", "group": "CH₃", "length_ang": 1.885, "bond_order": 0.76, "charge": -0.92, "angle_from_the_leaving_atom": 93}, {"atoms": "Si2–O3", "group": "OH", "length_ang": 1.8, "bond_order": 0.53, "charge": -0.92, "hydrogen_bonds_accepted": 1, "angle_from_the_leaving_atom": 172}, {"atoms": "Si2–O4", "group": "OH", "length_ang": 1.713, "bond_order": 0.66, "charge": -0.89, "hydrogen_bonds_accepted": 1, "angle_from_the_leaving_atom": 88}, {"atoms": "Si2–O10", "group": "OH", "length_ang": 1.716, "bond_order": 0.65, "charge": -0.87, "hydrogen_bonds_accepted": 1, "angle_from_the_leaving_atom": 88}]}, {"point": "saddle 2", "what": "Between the two ends of its descents, Si2–O5 breaks.", "unstable_mode_per_cm": "173i", "that_mode_mostly_changes": ["Si2–O5"], "free_energy_at_25_C_kJ_per_mol": {"ωB97M-V": 36.5, "PBE0-D3(BJ)": 43.2, "r²SCAN-D4": 37.3, "LC-ωPBE-D3(BJ)": 46.3, "CCSD(T)": 39.5, "ωB97M-V in C-PCM": 35.2}, "energy_without_thermal_terms_by_ωB97M-V_kJ_per_mol": -45.0, "centre": "Si2", "centre's_charge": 1.78, "centre's_neighbours": [{"atoms": "Si2–O5", "group": "O(Si), which leaves", "length_ang": 2.255, "bond_order": 0.24, "charge": -1.06, "hydrogen_bonds_accepted": 1}, {"atoms": "Si2–C1", "group": "CH₃", "length_ang": 1.859, "bond_order": 0.8, "charge": -0.92, "angle_from_the_leaving_atom": 87}, {"atoms": "Si2–O3", "group": "OH", "length_ang": 1.698, "bond_order": 0.67, "charge": -0.94, "hydrogen_bonds_accepted": 0, "angle_from_the_leaving_atom": 173}, {"atoms": "Si2–O4", "group": "OH", "length_ang": 1.682, "bond_order": 0.69, "charge": -0.88, "hydrogen_bonds_accepted": 1, "angle_from_the_leaving_atom": 79}, {"atoms": "Si2–O7", "group": "OH", "length_ang": 1.68, "bond_order": 0.69, "charge": -0.89, "hydrogen_bonds_accepted": 1, "angle_from_the_leaving_atom": 79}]}, {"point": "the products' complex", "molecules": "SiCH₆O₃ + SiH₃O⁻ + 3 H₂O", "free_energy_at_25_C_kJ_per_mol": {"ωB97M-V": -12.1, "PBE0-D3(BJ)": -17.4, "r²SCAN-D4": -22.2, "LC-ωPBE-D3(BJ)": -7.5, "CCSD(T)": -10.9, "ωB97M-V in C-PCM": -16.3}, "energy_without_thermal_terms_by_ωB97M-V_kJ_per_mol": -84.5, "centre": "Si2", "centre's_charge": 1.81, "centre's_neighbours": [{"atoms": "Si2–O5", "group": "O(Si), which leaves", "length_ang": 3.694, "bond_order": 0, "charge": -1.03, "hydrogen_bonds_accepted": 3}, {"atoms": "Si2–C1", "group": "CH₃", "length_ang": 1.846, "bond_order": 0.81, "charge": -0.93}, {"atoms": "Si2–O3", "group": "OH", "length_ang": 1.653, "bond_order": 0.74, "charge": -0.95, "hydrogen_bonds_accepted": 0}, {"atoms": "Si2–O4", "group": "OH", "length_ang": 1.642, "bond_order": 0.77, "charge": -0.96, "hydrogen_bonds_accepted": 0}, {"atoms": "Si2–O7", "group": "OH", "length_ang": 1.653, "bond_order": 0.75, "charge": -0.95, "hydrogen_bonds_accepted": 0}]}], "barrier": {"at_25_C_kJ_per_mol": {"ωB97M-V": 62.5, "PBE0-D3(BJ)": 69.9, "r²SCAN-D4": 63.1, "LC-ωPBE-D3(BJ)": 69.0, "CCSD(T)": 66.7, "ωB97M-V in C-PCM": 57.1}, "range_over_the_methods_kJ_per_mol": 12.8, "that_range_as_percent_of_ωB97M-V's_barrier": 20, "by_ωB97M-V_it_runs": "from the reactants' complex to saddle 1", "its_parts_by_ωB97M-V_kJ_per_mol": {"energy_in_a_vacuum": 28.6, "the_continuum": 23.4, "zero_point_energy": 2.4, "thermal_enthalpy": -5.6, "minus_T_times_entropy": 13.7}, "the_same_rise_by_the_structures'_B3LYP-D4_kJ_per_mol": 77.8}, "rates": [{"celsius": 25, "barrier_by_ωB97M-V_kJ_per_mol": 62.5, "log10_of_the_rate_per_second_with_1_mol_per_L_of_etchant": {"ωB97M-V": 1.8, "PBE0-D3(BJ)": 0.6, "r²SCAN-D4": 1.7, "LC-ωPBE-D3(BJ)": 0.7, "CCSD(T)": 1.1, "ωB97M-V in C-PCM": 2.8}, "log10_of_the_dilute_rate_constant_from_the_separate_reactants_by_ωB97M-V_L_per_mol_s": 4.2}, {"celsius": 80, "barrier_by_ωB97M-V_kJ_per_mol": 64.4, "log10_of_the_rate_per_second_with_1_mol_per_L_of_etchant": {"ωB97M-V": 3.3, "PBE0-D3(BJ)": 2.3, "r²SCAN-D4": 3.2, "LC-ωPBE-D3(BJ)": 2.4, "CCSD(T)": 2.7, "ωB97M-V in C-PCM": 4.1}}], "net_reaction": {"about": "That bond's reaction with the neutral reagent, between separate molecules in the continuum with no explicit water, each at 1 mol/L but for water, which is pure. Against eight measured equilibria, ωB97M-V's net reactions are 28 kJ/mol (109%) too favourable for the four in which HF replaces a borate's OH, and 6 (47%) off on average for the rest.", "smiles": "C[Si](O)(O)O[SiH3] + O >> C[Si](O)(O)O + O[SiH3]", "free_energy_at_25_C_kJ_per_mol": {"ωB97M-V": 4.8, "PBE0-D3(BJ)": 5.0, "r²SCAN-D4": 4.0, "LC-ωPBE-D3(BJ)": 6.6, "CCSD(T)": 6.9, "ωB97M-V in C-PCM": 5.6}, "energy_without_thermal_terms_by_ωB97M-V_kJ_per_mol": 19.6}, "starts_in_the_search": 9871, "series": ["Si–OSiH₃, with OH or CH₃ on the centre, in which what changes is the number of CH₃ groups on the centre", "Si(OH)₂R–OSiH₃, in which what changes is the group R on the centre", "Si(CH₃)(OH)₂–OSiH₃ with each etchant"], "structures_ang": {"the separate cluster": ["C -0.397 -0.706 -1.971", "Si 0.187 -0.639 -0.228", "O 1.637 -1.423 -0.179", "O -0.876 -1.294 0.856", "O 0.368 0.902 0.288", "Si 0.000 2.008 1.450", "H -0.552 -1.749 -2.290", "H -1.351 -0.166 -2.078", "H 0.341 -0.245 -2.646", "H 2.095 -1.509 0.671", "H -1.137 -2.221 0.750", "H 0.542 1.575 2.761", "H 0.614 3.298 1.059", "H -1.471 2.168 1.558"], "the reactants' complex": ["C -1.607 -2.198 0.793", "Si -0.331 -0.864 0.628", "O -0.856 0.476 -0.081", "O 0.257 -0.584 2.158", "O 0.939 -1.496 -0.259", "Si 2.104 -1.050 -1.320", "O -1.520 0.391 -2.643", "O 2.186 1.409 2.013", "O 0.821 2.483 -0.087", "O -3.041 1.654 0.833", "H -2.000 -2.482 -0.196", "H -1.188 -3.101 1.267", "H -2.454 -1.852 1.407", "H -2.220 1.185 0.493", "H 0.959 0.108 2.208", "H 2.719 -2.279 -1.881", "H 1.540 -0.243 -2.433", "H 3.159 -0.250 -0.646", "H -1.258 0.408 -1.674", "H 1.789 1.860 1.223", "H 3.002 1.004 1.682", "H 0.158 1.719 -0.130", "H 1.294 2.459 -0.932", "H -0.692 0.219 -3.113", "H -3.761 1.024 0.689"], "saddle 1": ["C -0.383 -0.308 -2.519", "Si -0.067 0.555 -0.899", "O 1.453 1.171 -0.585", "O -0.995 0.110 0.416", "O -0.803 2.064 -1.157", "Si -1.833 3.039 -0.352", "O 1.077 -1.400 -0.359", "O 2.421 -1.226 1.867", "O 0.468 0.526 2.839", "O -0.851 -2.672 0.729", "H -0.939 0.342 -3.212", "H 0.559 -0.607 -3.003", "H -0.974 -1.224 -2.356", "H -0.012 -2.306 0.270", "H -1.036 -0.849 0.623", "H -3.200 2.459 -0.275", "H -1.919 4.330 -1.081", "H -1.371 3.316 1.035", "H 1.494 -1.802 -1.134", "H 2.051 0.436 -0.377", "H 2.405 -2.095 2.293", "H -0.115 0.507 2.052", "H 1.193 -0.091 2.587", "H 1.945 -1.352 0.978", "H -0.566 -2.924 1.620"], "intermediate 1": ["C -2.547 0.391 -1.005", "Si -0.732 0.158 -0.553", "O -0.134 1.541 -1.537", "O 0.206 -0.905 -1.515", "O -1.094 -1.229 0.533", "Si -1.590 -1.368 2.068", "O 2.920 -0.737 -0.795", "O 2.200 -0.170 1.853", "O 2.546 2.012 -1.492", "O -0.058 0.956 0.808", "H -3.024 -0.578 -1.221", "H -2.710 1.064 -1.861", "H -3.082 0.820 -0.140", "H -0.418 1.490 -2.460", "H 0.062 -1.821 -1.233", "H -2.572 -0.315 2.458", "H -0.468 -1.306 3.048", "H -2.257 -2.687 2.255", "H 2.001 -0.835 -1.133", "H 1.944 -0.922 2.408", "H 2.788 -0.625 0.173", "H 2.864 1.114 -1.262", "H 1.562 1.886 -1.530", "H 0.248 1.849 0.591", "H 1.343 0.217 1.539"], "saddle 2": ["C -1.321 -1.061 2.098", "Si -0.969 -0.624 0.326", "O -2.176 -1.538 -0.445", "O 0.346 -1.339 -0.442", "O 0.718 0.664 1.085", "Si 1.387 0.895 2.530", "O -1.441 0.884 -0.244", "O -0.441 1.301 -2.873", "O 1.816 1.837 -1.093", "O 0.269 -1.400 -3.183", "H -2.190 -1.733 2.174", "H -1.533 -0.158 2.692", "H -0.457 -1.566 2.558", "H -2.192 -1.482 -1.411", "H 1.153 -0.883 -0.148", "H 0.454 1.505 3.529", "H 1.891 -0.366 3.161", "H 2.565 1.815 2.447", "H -0.846 1.549 0.144", "H -0.929 1.190 -2.029", "H -0.185 0.382 -3.112", "H 1.438 1.418 -0.272", "H 1.119 1.708 -1.766", "H 1.164 -1.539 -3.526", "H 0.359 -1.459 -2.200"], "the products' complex": ["C -2.707 -2.603 -0.243", "Si -1.662 -1.099 -0.004", "O -2.509 0.185 -0.607", "O -0.236 -1.278 -0.799", "O 1.827 0.111 -0.034", "Si 3.300 -0.551 -0.004", "O -1.390 -0.893 1.613", "O 0.592 0.884 2.141", "O -1.332 2.629 -0.462", "O 1.203 2.275 -1.356", "H -2.910 -2.771 -1.313", "H -2.205 -3.498 0.155", "H -3.675 -2.494 0.273", "H -2.088 1.082 -0.550", "H 0.574 -0.746 -0.503", "H 3.298 -1.963 -0.498", "H 3.881 -0.587 1.374", "H 4.279 0.193 -0.855", "H -0.705 -0.222 1.875", "H 0.294 1.793 1.985", "H -0.398 2.525 -0.788", "H 1.124 0.636 1.321", "H -1.244 2.911 0.461", "H 1.489 1.429 -0.885", "H 1.200 2.053 -2.299"]}, "run_times": ["search by a learned potential (OrbMol-v2) plus a model of solvation (25 atoms): 736 s on 32 vCPUs (AMD EPYC).", "convergence of saddles, with the descents to their ends, by B3LYP-D4 in C-PCM water, in PySCF, 2 runs (25 atoms): 543 to 648 s each on 8 vCPUs (AMD EPYC).", "relaxation of the lowest candidates by B3LYP-D4 in C-PCM water, in PySCF, 3 runs (25 atoms): 229 to 451 s each on 8 vCPUs (AMD EPYC, Intel Xeon).", "vibrations by B3LYP-D4 in C-PCM water, in PySCF, 5 runs (25 atoms): 505 to 991 s each on 16 vCPUs (AMD EPYC, Intel Xeon).", "search by a learned potential (OrbMol-v2) plus a model of solvation, 3 runs (11 to 14 atoms): 84 to 298 s each on 16 vCPUs (AMD EPYC, Intel Xeon).", "relaxation of the lowest candidates by B3LYP-D4 in C-PCM water, in PySCF, 5 runs (3 to 14 atoms): 17 to 193 s each on 4 vCPUs (AMD EPYC).", "vibrations by B3LYP-D4 in C-PCM water, in PySCF, 5 runs (3 to 14 atoms): 7 to 393 s each on 4 vCPUs (AMD EPYC).", "search by a learned potential (OrbMol-v2) plus a model of solvation, 2 runs (3 to 6 atoms): 10 to 18 s each on 4 vCPUs (AMD EPYC).", "def2-TZVPD single points in PySCF, in four functionals in SMD water, and in ωB97M-V also in C-PCM and a vacuum, 10 runs (3 to 25 atoms): 18 to 1,012 s each on 4 vCPUs (AMD EPYC, Intel Xeon)."]}